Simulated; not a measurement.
{"film": "amorphous In–Ga–Zn oxide (In:Ga:Zn = 4:1:1)", "defect": "an added O₂ molecule", "series": "O₂ molecules in amorphous In–Ga–Zn oxide (In:Ga:Zn = 4:1:1), from site to site", "method": "Plane-wave PAW DFT in our DFT code, at the one k-point (¼, ¼, ¼) and at the film's own fixed lattice. r²SCAN found the structures, with the middle of a smooth cutoff at 330 eV in the searches and then at 540 eV. HSE06, DD-PBE0 and HISS are single points at those structures, at 510 eV. DD-PBE0 has 1/ε∞ = 0.257 of exact exchange, by the film's calculated ε∞, and HISS is a double range-separated hybrid. An even number of electrons was relaxed without spin, and then tested for a lower magnetic state in r²SCAN, but not in the hybrids. \"HSE06, relaxed\" is no single point, but has each structure converged again in HSE06. At each charge DFT relaxed starting structures about the site. Where a first round of those gave a form of the wanted sort, with an even number of electrons, a learned potential proposed more. The lowest form of that sort was taken, which needn't be the lowest in the cell. Where hops were searched, it then settled, step by step, into any lower minimum that it reaches with its charge kept, either over less than 0.2 eV or, if that minimum is no hop away, by a way no higher than its lowest hop. The film wasn't annealed about it. The two added O stay bonded: as a molecule at 0, a superoxide at −1 and a peroxide at −2. Unlike other even forms, the molecule was relaxed with spin, as a triplet, and has to keep at least 1.4 of its spin of 2 on its own atoms. Two separate added O may lie lower, and so may the charge −4, as two oxide ions. The first starts lay within about 3.5 Å of the chosen O, and were followed wherever they relaxed to. No dispersion correction was added, which would lower a molecule's energy in the film. Its turning and rattling are treated as harmonic vibrations, which is crude in a wide void. A formation energy has the Fermi level at the same method's conduction edge, counts O from ½O₂ at rest, and has Kumagai and Oba's correction for a charge's images. A level (q/q′) is the Fermi level at which those charges' lowest forms tie. Unless they say otherwise, levels are counted from the same method's conduction edge in the perfect cell, with its atoms at rest, so a positive one is in the band. The valence edge is that cell's highest filled level, and a level under it means that the holes would rather be in the band. Two charges' forms may lie at different places, and what is calculated from both then includes the energy of that move. The edges are from a 2×2×2 mesh through Γ. Electrons that spread over more than a quarter of the atoms are the band's, and give no value. Atoms' charges and spins, lengths and harmonic wavenumbers are r²SCAN's, the last with all but the defect's own atoms held. A free energy adds the ideal gases, those atoms' modes and an O₂'s spin states, less the chosen O's three modes for each O of the film that those atoms include or replace, and no other change in the film's vibrations or edges. To see whether the glass itself had relaxed, each of r²SCAN's forms was undone and relaxed, which can miss a gain. A form one hop away wasn't, and may include one. It's the end of a hop that was recorded, and others may end lower. In, Ga and Zn count as bonded to O, F or N within 2.65, 2.35 and 2.5 Å, and to Cl within 0.35 more. Two anions are bonded within 2.1 Å, or 2.3 with Cl. A metal's count of O leaves out an added O₂. Its bond to O is broken or made if it passes that length by 0.15 Å on both sides. Coordinates are in Å from the middle of the defect's anions, or from the O that has most of a lone hole, as are a form's distances to the chosen site and to other forms. The film's change leaves out any atom that is added or taken out, with its bonds.", "film's_making": "The film is modelled by 7 cubic, periodic and stoichiometric cells of 174 atoms, with no surface and no hydrogen of their own. A learned potential cooled each from a melt, at 10 K/ps from 1,900 to 700 K, at no pressure. 1 more of this film's cells was dropped for beginning to crystallise. r²SCAN relaxed the cells to zero pressure, though a cube keeps a shear stress of about 1 GPa, and aged them: it put a vacancy (neutral, and +2) or a proton at each O, or a hydride beside each metal atom, relaxed, undid that and relaxed again, and kept any form that was over 0.04 eV lower with no O–O or metal–metal bond. A wider search can still find lower ones. A sputtered or ALD film isn't made so, and its structure may differ.", "known_errors": "At 30 sites of ten such defects in three compositions, r²SCAN's search was repeated with up to twice the starts and other random shakes. Of their 55 forms, 51 kept their energy within 0.05 eV. The other four differed by 0.3 to 0.5 eV (20 to 35% of r²SCAN's mean gap), two each way, so a search can miss a lower form. In cells four times as large, relaxed again in r²SCAN at the lower cutoff and with no new search, 55 formation energies moved by 0.13 eV, and 39 levels by 0.12 (root mean squares; both about 9% of that gap). Those of charged added O, of two holes and of two trapped electrons moved by up to 0.5. At the same structures, 16 r²SCAN levels differed in VASP by 0.04 eV, and 47 formation energies by 0.08 (root mean squares; 3 and 6% of that gap). From each method's conduction edge, 27 two-electron levels of added O, and of N, F or Cl in an O's place, lay on average 0.60 eV higher in r²SCAN than in the RPA with G₀W₀'s edge, and 0.42 higher in HSE06 (20 and 14% of G₀W₀'s gap). DD-PBE0's and HISS's differed from the RPA's by 2 and 4% of it (root mean squares).", "lab_check": "No energy or level of this defect in an amorphous film was compared with a measurement, so those and their trends with composition are unchecked. We found no sound measured energy of a peroxide of In, Ga or Zn. In crystals, the enthalpies of making Li₂O₂, SrO₂ and BaO₂ from their metals' oxides and O₂ were compared with measured ones, at 298 K and with r²SCAN's harmonic modes. HSE06's were too high by 0.29 eV for each added O (a root mean square; 49% of their size), which misses our bar of 0.2 eV, DD-PBE0's by 49%, HISS's by 41% and r²SCAN's by 27%. HSE06's changes between metals were off by 17% of the measured changes, within our bar of 50%. HSE06's gap of amorphous InGaZnO₄ is 21% under measured ones, and DD-PBE0's and HISS's are 8 to 9% over.", "cell": {"atoms": "In48 Ga12 Zn12 O102", "side_Å": 13.16, "film's_density_g/cm³": 6.37}, "site": "cell 1, site 143, an O that was chosen beside its cell's widest void", "cell's_gap_eV": {"r²SCAN": 1.07, "HSE06": 2.11, "DD-PBE0": 2.86, "HISS": 2.98, "HSE06, relaxed": 2.19}, "calculated_static_permittivity_in_the_correction": 14.0, "charges": [{"charge": "0", "starting_structures": "28, of which 6 shared their charge with a band, or had another spin on the molecule", "it_is": "a triplet O₂ molecule", "bonds": ["O–O at 1.222 Å"], "its_anions": [{"atom": "O", "its_metals_(and_how_many_O_each_has)": "In at 2.49 Å (5 O)", "Bader_charge_e": -0.1, "spin": 0.87}, {"atom": "O", "its_metals_(and_how_many_O_each_has)": "none", "Bader_charge_e": -0.14, "spin": 0.8}], "from_the_chosen_site_Å": 2.28, "film's_change": {"furthest_move": "O by 0.23 Å"}, "atoms_within_3.5_Å_xyz": "O 0.08 0.15 0.59; O -0.08 -0.15 -0.59; O -1.92 -0.87 1.37; O 2.62 -0.74 -0.38; O -1.34 2.35 0.52; In 2.28 -0.48 1.58; Zn 1.46 -1.93 -1.44; O 2.23 1.70 0.75; In -1.73 1.85 -1.47; Zn 2.43 1.26 -1.14; O 0.45 -2.96 -0.04; O 0.19 1.97 -2.25; O -2.33 -0.13 -1.99; In 0.50 2.73 1.47; In -2.67 -1.61 -0.49; O 0.72 -1.15 2.89; In -0.67 -2.54 1.89; O 0.26 -1.60 -2.87", "its_own_atoms'_wavenumbers_cm⁻¹": [1443, 281, 238, 211, 171, 142], "formation_energy_eV": {"r²SCAN": 0.97, "HSE06": 1.5, "DD-PBE0": 1.49, "HISS": 1.4}, "to_add_for_a_free_energy_eV": {"against": "0.2 bar of O₂", "100 °C": 0.68, "250 °C": 0.93}}, {"charge": "−1", "starting_structures": "14, of which 3 shared their charge with a band, or had another spin on the molecule", "it_is": "a superoxide ion", "bonds": ["O–O at 1.320 Å"], "its_anions": [{"atom": "O", "its_metals_(and_how_many_O_each_has)": "In at 2.24 Å (5 O), In at 2.53 Å (5 O)", "Bader_charge_e": -0.37, "spin": 0.49}, {"atom": "O", "its_metals_(and_how_many_O_each_has)": "Zn at 2.15 Å (3 O), In at 2.41 Å (5 O)", "Bader_charge_e": -0.46, "spin": 0.38}], "from_the_chosen_site_Å": 2.29, "film's_change": {"furthest_move": "O by 0.94 Å", "move_over_0.5_Å": "1 O", "bonds_broken": "1 Zn–O", "bonds_made": "1 In–O"}, "its_own_atoms'_wavenumbers_cm⁻¹": [1179, 440, 332, 244, 236, 212], "highest_filled_Kohn–Sham_level,_where_it's_over_the_valence_edge_and_lies_at_the_defect,_from_the_conduction_edge_eV": {"r²SCAN": -0.63, "HSE06": -1.79, "DD-PBE0": -2.56}, "formation_energy_eV": {"r²SCAN": 0.57, "HSE06": 0.87, "DD-PBE0": 0.52, "HISS": 0.28}, "of_which_the_images'_correction_in_r²SCAN_eV": 0.06, "to_add_for_a_free_energy_eV": {"against": "0.2 bar of O₂", "100 °C": 0.73}}, {"charge": "−2", "starting_structures": "40", "it_is": "a peroxide ion", "bonds": ["O–O at 1.490 Å"], "its_anions": [{"atom": "O", "its_metals_(and_how_many_O_each_has)": "Zn at 2.10 Å (3 O), In at 2.38 Å (5 O), In at 2.46 Å (5 O)", "Bader_charge_e": -0.68}, {"atom": "O", "its_metals_(and_how_many_O_each_has)": "In at 2.14 Å (5 O), In at 2.19 Å (5 O), In at 2.54 Å (5 O)", "Bader_charge_e": -0.77}], "from_the_chosen_site_Å": 3.41, "film's_change": {"furthest_move": "O by 1.15 Å", "move_over_0.5_Å": "2 O and 1 Zn", "bonds_broken": "2 In–O and 1 Zn–O", "bonds_made": "3 In–O and 1 Zn–O"}, "its_own_atoms'_wavenumbers_cm⁻¹": [864, 514, 418, 384, 281, 234], "formation_energy_eV": {"r²SCAN": 0.25, "HSE06": 0.28, "DD-PBE0": -0.42, "HISS": -0.95, "HSE06, relaxed": 0.19}, "of_which_the_images'_correction_in_r²SCAN_eV": 0.35, "to_add_for_a_free_energy_eV": {"against": "0.2 bar of O₂", "100 °C": 0.77}}], "between_the_charges'_forms_in_r²SCAN_Å": {"0 and −1": 0.2, "0 and −2": 2.2, "−1 and −2": 2.4}, "levels_from_the_conduction_edge_eV": {"(0/−2)": {"r²SCAN": -0.36, "HSE06": -0.61, "DD-PBE0": -0.95, "HISS": -1.17}, "(0/−1)": {"r²SCAN": -0.39, "HSE06": -0.63, "DD-PBE0": -0.97, "HISS": -1.12}, "(−1/−2)": {"r²SCAN": -0.33, "HSE06": -0.59, "DD-PBE0": -0.93, "HISS": -1.23}}, "correlation_energy_U,_the_second_electron's_level_less_the_first's_eV": {"r²SCAN": 0.06, "HSE06": 0.04, "DD-PBE0": 0.04, "HISS": -0.11}, "stablest_of_these_charges_at_the_conduction_edge,_before_any_hop": {"r²SCAN": "−2", "HSE06": "−2", "DD-PBE0": "−2", "HISS": "−2"}, "those_methods_agree_on_it": true, "notes": ["At charge 0, relaxing in HSE06 led to another structure, with a move of 0.8 Å, so that has no value.", "At charge −1, relaxing in HSE06 led to another structure, with a move of 0.6 Å, so that has no value.", "At charge −1, the film doesn't go back once the defect is undone, but in r²SCAN stays 0.06 eV over where it began."], "note_on_the_runs": "A run of rough relaxations has up to four, with the time of all and the steps of the longest.", "run_times": ["rough r²SCAN relaxations of a search, in our DFT code, 8 runs (174 to 176 atoms): 38 to 1,894 s each on 8 vCPUs (AMD EPYC, Intel Xeon).", "rough r²SCAN relaxations of a search, in our DFT code, 29 runs (174 to 176 atoms): 96 to 2,076 s each on 4 vCPUs (AMD EPYC, Intel Xeon).", "relaxations with a learned potential, and not DFT, 2 runs (176 atoms): 8 to 10 s each on one shared H100.", "r²SCAN relaxation and single point, in our DFT code (176 atoms): 1,195 s on 16 vCPUs (Intel Xeon).", "single points in HSE06, DD-PBE0, HISS, with the search for lower states, in our DFT code, 3 runs (176 atoms): 44 to 362 s each on one H100.", "HSE06 relaxation and single point, in our DFT code, 3 runs (176 atoms): 31 to 108 s each on one H100.", "r²SCAN force constants by finite differences, in our DFT code, 4 runs (174 to 176 atoms): 189 to 1,016 s each on 8 vCPUs (AMD EPYC, Intel Xeon).", "r²SCAN relaxation and single point, in our DFT code, 4 runs (174 to 176 atoms): 269 to 781 s each on 8 vCPUs (AMD EPYC, Intel Xeon).", "the molecule O₂ in each method, in our DFT code (2 atoms): 58 s on one H200.", "r²SCAN relaxation and single point, in our DFT code (174 atoms): 14 s on one H200.", "single points in HSE06, DD-PBE0, HISS, with the search for lower states, in our DFT code (174 atoms): 53 s on one H200.", "HSE06 relaxation and single point, in our DFT code (174 atoms): 26 s on one H200.", "single points in r²SCAN, HSE06, DD-PBE0, HISS, with the search for lower states, in our DFT code (174 atoms): 149 s on one H200.", "single points in HSE06, with the search for lower states, in our DFT code (174 atoms): 40 s on one H200."]}